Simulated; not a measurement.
{"formula": "Ba3Au2Sn7", "space_group": "Cmmm", "property": "optical response and colour of a metal", "method": {"name": "r²SCAN", "program": "dft", "known_error": "In our tests on 21 metals, its reflectance near 633 nm missed the measured one by 4 percentage points in the median, but by 19 to 28 in copper, TiN and AuAl₂, and in an earlier test by 38 in VN."}, "notes": ["The spectrum is that of independent particles, without local fields or spin–orbit coupling. The free electrons' damping isn't calculated, but taken as 0.1 eV. The transitions between bands are smeared by 0.1 eV, and their lifetimes, which would smooth peaks and dips, are left out.", "A reflectance is a flat surface's at normal incidence, and the colour is that of its mirror reflection in daylight. They and ε are means over polarisations. The film is free-standing and has that mean ε, and the sunlight is AM1.5G. The sphere is far smaller than the wavelength, and a value for a range is a mean over photon energy. The dip is the lowest clear local minimum from 390 to 750 nm, and its place is only rough.", "The lowest plasmon is taken as the first energy at which ε₁ rises through zero with an ε₂ under 2, or under 5 if that zero is sharp. The strongest peak of energy loss can lie far higher. Over 8 eV ε₁ often grazes zero, so the plasmon can be many eV wide, and another zero could have counted. Its energy hasn't been tested against measurement."], "values": {"unscreened_plasma_energy_of_free_electrons_eV": 3.35, "least_unscreened_plasma_energy_over_polarisations_eV": 2.09, "polarisation_of_plasmon_and_onset": "along a", "lowest_plasmon_eV": 11.23, "interband_onset_eV": null, "reflectance_percent": {"450 nm": 51, "550 nm": 58, "633 nm": 61, "650 nm": 62}, "permittivity_at_633_nm": {"ε1": -6.4, "ε2": 17}, "dip_in_reflectance": {"wavelength_nm": 410, "reflectance_percent": 49}, "interband_ε2": {"0.5 eV": 64, "0.75 eV": 55, "1 eV": 47, "1.25 eV": 34, "1.5 eV": 25, "2 eV": 17, "3 eV": 12, "5 eV": 4.7}, "plasmonic_quality_−ε1/ε2_at_633_nm": 0.37, "colour_CIELAB": {"L*": 81, "a*": 1, "b*": 6, "C*": 6}, "sunlight_absorbed_by_an_opaque_piece_percent": 37, "daylight_through_a_10_nm_film_percent": 28, "width_of_hyperbolic_range_eV": 0.0, "absorption_of_a_small_sphere_in_water_um2_per_um3": {"400 to 700 nm": 20, "700 to 1350 nm": 4.5}, "mean_interband_ε2_from_800_to_2500_nm": 44}, "structure": {"cell": {"a": 4.879, "b": 29.611, "c": 4.977}, "sites": [["Ba", "2a", 0, 0, 0], ["Ba", "4j", 0, 0.3195, 0.5], ["Au", "4i", 0, 0.1313, 0], ["Sn", "2c", 0.5, 0, 0.5], ["Sn", "4i", 0, 0.2233, 0], ["Sn", "4i", 0, 0.4155, 0], ["Sn", "4j", 0, 0.0841, 0.5]], "relaxed_in": "r²SCAN", "starting_structure": "a calculated one from the Alexandria database"}, "ground_state": {"method": "r²SCAN", "program": "dft", "energy_above_hull_meV_per_atom": 83, "magnetic_order": "none"}, "notes_on_the_results": {"notes": ["The free electrons' plasma energy is 3.35 eV (3.9 along a, 2.1 along b and 3.8 along c). The plasmon is given for light polarised along a, where the crystal conducts best. With the transitions between bands, the lowest plasmon lies at 11.23 eV, where that polarisation's ε₁ rises through zero and ε₂, with the free electrons' part, is 0.58.", "For light polarised along a, the ε₂ of the transitions between bands is already over 1 at 0.3 eV, the lowest energy that is looked at, so no onset is given. A clear window, in which it stays under 1 just above the plasmon, is looked for only where the plasmon lies under 5 eV.", "At 633 nm, depending on the polarisation, it reflects 63% along a, 57% along b and 62% along c, a contrast of 6 points.", "The absorption of a small sphere of it in water has no strong, clear peak between 0.5 and 5 eV, but rises to 110 μm² per μm³ by 5 eV. The sphere's plasmon needs ε₁ near −3.5 and a small ε₂.", "From 0.38 eV to 1.12 eV, ε₁ is negative for one polarisation and positive for another. But to count as hyperbolic it has to be larger in size than ε₂ in both, and no such range is 0.05 eV wide. Within that stretch it comes nearest at 0.78 eV, where ε is −20 + 64i along a, 25 + 51i along b and −26 + 54i along c."]}, "run_times": {"this_property": ["r²SCAN single point with independent-particle optics (12 atoms, 243 k-points, 196 bands, k·p interpolation between the k-points): 7.7 min on 16 vCPUs (Intel Xeon)."]}}